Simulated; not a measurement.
{"formula": "C8H5FO4", "space_group": "P2_1/m", "property": "electric field gradients and quadrupole couplings", "method": {"name": "r²SCAN+rVV10", "program": "dft", "known_error": "In our tests on 74 crystals, 83 quadrupole couplings of various elements lay typically 10% from the measured ones, and within 25% four times in five, though small ones can be far off."}, "notes": ["The gradients are for atoms at rest. Vzz is the tensor's principal value of largest size. A coupling is the size of eQVzz/h, for the isotope's tabulated quadrupole moment Q (Stone, IAEA, INDC(NDS)-0833, 2021). A site's number counts its element's sites in the structure's order.", "Our tests had no ²H. Where water or a CH₃, NH₃ or NH₄ group turns, a measured coupling is an average, and can be far smaller.", "The remaining notes are on the crystal's structure and ground state.", "In a crystal of molecules, the gap in r²SCAN+rVV10 was typically 35 to 45% narrower than by G₀W₀ in our tests."], "structure": {"cell": {"a": 3.581, "b": 16.053, "c": 6.178, "beta": 93.38}, "sites": [["C", "2e", 0.0542, 0.25, 0.0582], ["C", "2e", 0.3472, 0.25, 0.657], ["C", "4f", 0.1253, 0.1742, 0.9624], ["C", "4f", 0.2729, 0.175, 0.7581], ["C", "4f", 0.3609, 0.0971, 0.644], ["H", "2e", 0.4663, 0.25, 0.5008], ["H", "4f", 0.0674, 0.1165, 0.0449], ["H", "4f", 0.358, 0.5212, 0.6564], ["O", "4f", 0.2709, 0.0283, 0.7427], ["O", "4f", 0.4887, 0.5988, 0.5305], ["F", "2e", 0.9049, 0.25, 0.2521]], "relaxed_in": "r²SCAN+rVV10", "starting_structure": "a measured one from the Crystallography Open Database"}, "values": {"sites": {"C1": {"Vzz_1e21_V_per_m2": -4.2, "asymmetry": 0.78}, "C2": {"Vzz_1e21_V_per_m2": 3.71, "asymmetry": 0.21}, "C3": {"Vzz_1e21_V_per_m2": 2.95, "asymmetry": 0.1}, "C4": {"Vzz_1e21_V_per_m2": 2.04, "asymmetry": 0.69}, "C5": {"Vzz_1e21_V_per_m2": 3.74, "asymmetry": 0.78}, "H1": {"Vzz_1e21_V_per_m2": 2.86, "asymmetry": 0.03, "isotope": "2H", "quadrupole_coupling_size_MHz": 0.198, "highest_NQR_line_MHz": 0.15}, "H2": {"Vzz_1e21_V_per_m2": 2.84, "asymmetry": 0.04, "isotope": "2H", "quadrupole_coupling_size_MHz": 0.196, "highest_NQR_line_MHz": 0.15}, "H3": {"Vzz_1e21_V_per_m2": 2.18, "asymmetry": 0.17, "isotope": "2H", "quadrupole_coupling_size_MHz": 0.151, "highest_NQR_line_MHz": 0.119}, "O1": {"Vzz_1e21_V_per_m2": 12.2, "asymmetry": 0.15, "Vzz_axis": "at 48° to the line to its nearest atom, an H", "isotope": "17O", "quadrupole_coupling_size_MHz": 7.54, "highest_NQR_line_MHz": 2.25}, "O2": {"Vzz_1e21_V_per_m2": -13.3, "asymmetry": 0.38, "Vzz_axis": "along b", "isotope": "17O", "quadrupole_coupling_size_MHz": 8.23, "highest_NQR_line_MHz": 2.4}, "F": {"Vzz_1e21_V_per_m2": 27.8, "asymmetry": 0.2}}}, "ground_state": {"method": "r²SCAN+rVV10", "program": "dft", "energy_above_hull_meV_per_atom": 186, "magnetic_order": "none"}, "notes_on_the_results": {"notes": ["By Löwdin's projections, O1's p orbital along the axis of Vzz holds 1.37 electrons, and the two across it 1.73 each on average; O2's p orbital along the axis of Vzz holds 1.81 electrons, and the two across it 1.49 each on average. These counts move charge from anions to cations, so they compare only between sites with like neighbours, and to about 0.03 electron. In our tests such counts followed large changes of a gradient, but not always those of about 10%.", "The remaining notes are on the crystal's structure and ground state.", "Its volume ends 8% smaller than in the measured structure from which it began. The calculation leaves out thermal and zero-point expansion."]}, "run_times": {"this_property": ["r²SCAN+rVV10 single point with electric field gradients (36 atoms, 108 k-points): 12 s on 16 vCPUs (AMD EPYC).", "r²SCAN+rVV10 single point (36 atoms, 108 k-points): 12 s on 16 vCPUs (AMD EPYC).", "Together these used 6.4 vCPU-minutes."]}}